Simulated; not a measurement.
{"formula": "NH4Co(HCO2)Cl2", "space_group": "C2/c", "property": "relaxed structure and formation energy", "method": {"name": "r²SCAN+U+rVV10 (U = 2.3 eV on Co)", "program": "dft", "known_error": "On molecular and organic crystals with hydrogen in our tests, none with a Hubbard U, it put 14 formation energies 0.1 eV per atom below their measured enthalpies, and made volumes 5% too small, on average. Its competing phases and elements may have used any of our builds. Put on one zero, their energies agreed within 0.13 meV per atom in nine of ten, but about one magnetic run in fifty ended in another state."}, "notes": ["A learned potential took the relaxation's first steps, and DFT finished it. No distortion of lower symmetry was looked for, except any that an order of spins or orbitals brings, so the crystal may be unstable against one.", "The hull is built from a list of measured and predicted phases of these elements, in the same method. Most of those were relaxed by a learned potential and then loosely by DFT, which in a few left the potential's cell as it was.", "The energies of the metals with a U, and of O₂, F₂ and Cl₂, each have a shift that is fitted to measured formation enthalpies.", "The formation energy leaves out zero-point energy, which matters with so much hydrogen, and in our tests those of compounds rich in N–H bonds lay 0.06 to 0.19 eV per atom below their measured enthalpies.", "An organic compound can lie far above the hull and still keep, since its bonds change only over high barriers.", "A label such as H1 counts that element's sites, in the structure's order.", "Our list of phases has no other structure of this formula, so none was compared.", "In our tests on oxides, the gap in r²SCAN with a U missed measured ones by 0.5 eV on average, and was about as often too wide as too narrow.", "r²SCAN+U+rVV10 can choose the wrong magnetic order, or give one to a crystal that really has none."], "caution": "Some of these results are doubtful; see the notes after them.", "structure": {"cell": {"a": 7.564, "b": 11.293, "c": 6.82, "beta": 108.15}, "sites": [["N", "4e", 0, 0.3223, 0.25], ["H", "4e", 0, 0.6767, 0.25], ["H", "8f", 0.0191, 0.2698, 0.3797], ["H", "8f", 0.1127, 0.3763, 0.2677], ["Co", "4a", 0, 0, 0], ["C", "4e", 0, 0.7739, 0.25], ["O", "8f", 0.0137, 0.1762, 0.5901], ["Cl", "8f", 0.2347, 0.0443, 0.3315]], "relaxed_in": "r²SCAN+U+rVV10 (U = 2.3 eV on Co)", "before_relaxation": {"source": "a calculated one from the Materials Project", "space_group": "C2/c", "cell": {"a": 8.059, "b": 11.434, "c": 6.84, "beta": 105.18}, "sites": [["N", "4e", 0, 0.3247, 0.25], ["H", "4e", 0, 0.6762, 0.25], ["H", "8f", 0.0094, 0.2717, 0.3778], ["H", "8f", 0.1065, 0.3781, 0.2706], ["Co", "4a", 0, 0, 0], ["C", "4e", 0, 0.7727, 0.25], ["O", "8f", 0.006, 0.1779, 0.5854], ["Cl", "8f", 0.2214, 0.0399, 0.3188]]}}, "values": {"formation_energy_eV_per_atom": -0.88, "energy_above_hull_meV_per_atom": 51, "band_gap_eV": 3.36, "gap_is_direct": false, "least_direct_gap_eV": 3.44, "density_g_per_cm3": 2.31, "volume_Å3_per_atom": 11.53, "magnetic_order": "antiferromagnetic", "kind_of_order_is_decided_in_this_method": true, "net_moment_μB_per_formula_unit": 0.0, "dimensions_of_bonding": 1, "is_polar": false, "nearest_neighbours_Å": {"N–H": 1.02, "H–C": 1.1, "C–O": 1.26, "Co–O": 2.08, "H–Cl": 2.42}, "neighbours": {"N": "4 H (2 at 1.02 and 2 at 1.04 Å)", "H1": "1 C at 1.10 Å", "H2": "1 N at 1.04 Å, facing 1 O at 1.79 Å (N–H···O 171°)", "H3": "1 N at 1.02 Å, facing 1 Cl at 2.42 Å (N–H···Cl 152°)", "Co": "2 O at 2.08 Å (180° apart) and 4 Cl at 2.45 Å [CoO₂Cl₄ octahedron]", "C": "1 H at 1.10 Å and 2 O at 1.26 Å (O–C–O 127°)", "O": "1 C at 1.26 Å and 1 Co at 2.08 Å (C–O–Co 132°)", "Cl": "1 H at 2.42 Å (bonded to another atom) and 2 Co at 2.45 Å (Co–Cl–Co 88°)"}, "shortest_distances_of_other_pairs_Å": {"Co–Co": 3.41}, "lowest_mixture_of_other_formulas": [{"formula": "NH4Cl", "space_group": "P-43m", "share_of_atoms": 0.5, "formation_energy_eV_per_atom": -0.687, "structure_is_from": "the Materials Project"}, {"formula": "CoCl2·H2O", "space_group": "Pnma", "share_of_atoms": 0.25, "formation_energy_eV_per_atom": -1.091}, {"formula": "CoCO3", "space_group": "R-3c", "share_of_atoms": 0.208, "formation_energy_eV_per_atom": -1.506, "structure_is_from": "the Materials Project"}, {"formula": "C", "share_of_atoms": 0.042}], "energy_above_that_mixture_meV_per_atom": 51}, "notes_on_the_results": {"notes": ["Through its 2 O and 4 Cl, Co shares edges with 2 Co. That count leaves out N and C.", "The strongest bonds, judged by their lengths, form chains and separate NH₄ groups, and the shortest contact between those is H–O at 1.79 Å. Between atoms other than H it is N–O at 2.82 Å.", "The formation energy is relative to N₂ molecules, H₂ molecules, Co's fitted energy, graphite, O₂'s fitted energy and Cl₂'s fitted energy.", "Occupations of the d shells' natural orbitals, out of 1 for each spin, with U = 2.3 eV on Co: Co, majority 1.00 × 4, 0.99 and minority 0.99 × 2, 0.13, 0.12, 0.03.", "The electrons with a U may settle in several states, and this is the lowest that a search found in this cell.", "The band gap is indirect, from the zone-boundary point k = (0, 1, 0) to the zone-boundary point k = (0, 0, 0.5). The least direct gap lies at the zone-boundary point k = (0.5, 0.5, 0). Here k is in the reciprocal axes of the conventional cell."]}, "run_times": {"relaxation_and_ground_state": ["The learned potential PET-OMat, first guess at the structure, which DFT may not use (24 atoms): 11 s on 4 vCPUs (Intel Xeon).", "r²SCAN+U+rVV10 single point, 19 runs (spin-polarised): from 8 s (24 atoms, 42 k-points, light settings) to 66 s (24 atoms, 36 k-points) on 16 vCPUs, summing to 5.4 min.", "r²SCAN+U+rVV10 single point (24 atoms, 36 k-points, light settings): 9 s on 4 vCPUs (AMD EPYC).", "r²SCAN+U+rVV10 search for the lowest filling of the orbitals, 3 runs (24 atoms, 12 k-points, spin-polarised, light settings): 28 s to 8.9 min each on 4 vCPUs (AMD EPYC), summing to 15 min.", "r²SCAN+U+rVV10 relaxation, 7 runs (spin-polarised): from 16 s (24 atoms, 36 k-points, 2 steps) to 53 s (48 atoms, 20 k-points, 10 steps) on 16 vCPUs (AMD EPYC), summing to 3.8 min.", "r²SCAN+U+rVV10 single point with band energies, 2 runs (24 atoms, 150 k-points, spin-polarised): 32 s (bands at 95 k-points) and 46 s (bands at 132 k-points) on 16 vCPUs (AMD EPYC).", "Together these used 3.8 vCPU-hours."]}}